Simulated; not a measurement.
{"formula": "NaScAs2O7", "space_group": "C2", "property": "dielectric response", "method": {"name": "r²SCAN perturbation theory, at 0 K", "program": "dft"}, "notes": ["The indices and the reflectance, at normal incidence, hold well below the gap and above the vibrations, and the polarisability is by Clausius and Mossotti's relation. A single permittivity is a mean over directions, and the single index and the reflectance follow from the mean electronic permittivity. The principal indices are listed lowest first, and the birefringence is their spread.", "Tensors have x along a and y in the plane of a and b, and a Born tensor is that of the atom at its site's listed position, with a row for each direction of the field. An element's sites are numbered in the structure's order.", "The listed frequencies are harmonic, at Γ and transverse, with each degenerate set given once. Stability away from Γ wasn't calculated.", "The remaining notes are on the crystal's structure and ground state.", "The gap in r²SCAN is typically 20 to 30% too narrow, by our tests."], "caution": "Some of these results are doubtful; see the notes after them.", "structure": {"cell": {"a": 6.959, "b": 8.74, "c": 4.828, "beta": 101.97}, "sites": [["Na", "2a", 0, 0, 0], ["Sc", "2a", 0, 0.3851, 0], ["As", "4c", 0.2143, 0.7162, 0.414], ["O", "2b", 0, 0.7925, 0.5], ["O", "4c", 0.123, 0.2051, 0.2807], ["O", "4c", 0.1685, 0.5476, 0.2535], ["O", "4c", 0.2384, 0.3531, 0.8039]], "relaxed_in": "r²SCAN", "starting_structure": "a calculated one from the Materials Project"}, "values": {"static_permittivity": null, "electronic_permittivity": 3.13, "ionic_permittivity": null, "refractive_index": 1.77, "principal_refractive_indices": [1.755, 1.77, 1.784], "birefringence": 0.029, "reflectance_below_the_gap": 0.077, "electronic_polarisability_Å3_per_formula_unit": 14.2, "static_permittivity_tensor": null, "electronic_permittivity_tensor": [[3.17, 0, -0.02], [0, 3.08, 0], [-0.02, 0, 3.14]], "born_charges_e": [{"site": "Na", "mean": 1.13, "tensor": [[1.1, 0, 0.03], [0, 1.18, 0], [0.05, 0, 1.12]]}, {"site": "Sc", "mean": 4.21, "tensor": [[4.06, 0, 0.2], [0, 4.14, 0], [-0.04, 0, 4.42]]}, {"site": "As", "mean": 3.86, "tensor": [[4.26, 0.2, -0.18], [0.5, 3.59, 0.4], [-0.05, 0.23, 3.73]]}, {"site": "O1", "mean": -1.89, "tensor": [[-3.41, 0, 0.6], [0, -1.1, 0], [0.63, 0, -1.17]]}, {"site": "O2", "mean": -1.82, "tensor": [[-1.63, 0.25, -0.66], [0.27, -1.5, 0.44], [-0.59, 0.49, -2.34]]}, {"site": "O3", "mean": -1.91, "tensor": [[-1.34, -0.45, -0.27], [-0.58, -2.62, -0.99], [-0.36, -0.96, -1.78]]}, {"site": "O4", "mean": -1.85, "tensor": [[-2.17, 0.54, 0.7], [0.55, -1.58, -0.48], [0.68, -0.51, -1.8]]}], "infrared_active_frequencies_cm-1": [26, 110, 111, 148, 151, 188, 198, 218, 253, 259, 277, 299, 313, 320, 323, 354, 370, 382, 396, 414, 444, 469, 520, 779, 846, 851, 865, 869, 902, 918], "permittivity_that_each_adds": null, "other_optical_frequencies_cm-1": [], "highest_polar_longitudinal_frequency_cm-1": 974}, "ground_state": {"method": "r²SCAN", "program": "dft", "energy_above_hull_meV_per_atom": 0, "magnetic_order": "none"}, "notes_on_the_results": {"notes": ["The static permittivity is too unsure to count as a result. A polar vibration, at 26 cm⁻¹, is too near zero to tell whether the crystal would distort, since for such a vibration a real frequency under 28 cm⁻¹ can't be told from an imaginary one. As calculated, the static permittivity would be 7.39 along b, and from 8.95 to 40.2 in the plane of a and c, with a mean of 18.8. The polar vibrations' mean frequency, weighted by what each adds and taken over inverse squares, is only roughly 32 cm⁻¹.", "The lowest optical vibration's kinetic energy is 80% Na and 16% O, and the highest one's 96% O."], "on_the_method": {"known_error": "In our tests against measurements, in r²SCAN, electronic permittivities under 5, in transition metals' compounds, were typically 10% off (4 crystals)."}}, "run_times": {"this_property": ["r²SCAN DFPT Γ-point phonons, permittivity and Born charges with their ground state (11 atoms, 75 k-points, further k-points of its own for the field's response): 15 s on 16 vCPUs (AMD EPYC)."]}}